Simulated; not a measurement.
{"formula": "Cs2BaSrF6", "space_group": "P2_1/c", "property": "effective masses", "method": {"name": "r²SCAN without spin–orbit coupling or phonons, as the bare bands' conductivity masses, averaged over each edge's carriers at 300 K", "program": "The DFT code and BoltzTraP2 26.3.1", "known_error": "We have no test on bands as narrow as its holes', whose masses depend strongly on the functional, and whose real carriers often hop as small polarons, while in our tests the electrons' masses of 12 semiconductors were 8% off HSE06's."}, "notes": ["A carrier's mass is the harmonic mean over directions.", "The distance to the next band is the least at one k-point, among the states within 0.1 eV of the edge.", "Coordinates of k are in the reciprocal axes of the conventional cell.", "The remaining notes are on the crystal's structure and ground state.", "The gap of a halide in r²SCAN is typically 25 to 35% too narrow, by our tests."], "caution": "Some of these results are doubtful; see the notes after them.", "structure": {"cell": {"a": 6.873, "b": 6.903, "c": 11.869, "beta": 125.14}, "sites": [["Cs", "4e", 0.2591, 0.0301, 0.7505], ["Ba", "2a", 0, 0, 0], ["Sr", "2d", 0.5, 0, 0.5], ["F", "4e", 0.1828, 0.0238, 0.2586], ["F", "4e", 0.2665, 0.71, 0.0404], ["F", "4e", 0.3335, 0.2252, 0.0419]], "relaxed_in": "r²SCAN", "starting_structure": "a calculated one from the Alexandria database"}, "values": {"electron_mass_mₑ": 0.49, "electron_masses_by_direction_mₑ": {"at 6° from a": 0.5, "across that direction": 0.48}, "electron_density_of_states_mass_mₑ": 0.48, "effective_density_of_conduction_states_at_300_K_per_cm3": 8.4e+18, "conduction_bottom_at": "Γ", "distance_to_the_next_conduction_band_eV": 1.24, "hole_mass_mₑ": 3.7, "hole_masses_by_direction_mₑ": {"at 8° from [10−1]": 3.7, "at 27° from the normal to the bc plane": 3.8, "along b": 3.8}, "hole_density_of_states_mass_mₑ": 19, "effective_density_of_valence_states_at_300_K_per_cm3": 2e+21, "valence_top_at": "Γ", "distance_to_the_next_valence_band_eV": 0.0}, "ground_state": {"method": "r²SCAN", "program": "dft", "energy_above_hull_meV_per_atom": 39, "magnetic_order": "none"}, "notes_on_the_results": {"notes": ["With spin–orbit coupling the valence top is at the zone-boundary point k = (0.5, 0.5, −0.5), so the holes' masses may differ from these."]}, "run_times": {"this_property": ["r²SCAN single point with band energies, 6 runs (20 atoms, 24 k-points): from 11 s (bands at 39 k-points) to 52 s (bands at 320 k-points) on 16 vCPUs, summing to 2.5 min.", "BoltzTraP2, band interpolation and Boltzmann transport (20 atoms, 22 bands, 573 irreducible k-points): 39 s on 4 vCPUs (AMD EPYC).", "Together these used 43 vCPU-minutes."]}}